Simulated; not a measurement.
{"formula": "Na4SnGe2S6", "space_group": "C2", "property": "effective masses", "method": {"name": "r²SCAN without spin–orbit coupling or phonons, as the bare bands' conductivity masses, averaged over each edge's carriers at 300 K", "program": "The DFT code and BoltzTraP2 26.3.1", "known_error": "In our tests against HSE06 with spin–orbit coupling, r²SCAN's mean masses were 8% off for the electrons of 12 semiconductors and 13% off for the holes of nine, which were mostly too light."}, "notes": ["A carrier's mass is the harmonic mean over directions.", "The distance to the next band is the least at one k-point, among the states within 0.1 eV of the edge.", "Spin–orbit coupling on its heavy atoms can change the masses markedly.", "Coordinates of k are in the reciprocal axes of the conventional cell.", "The remaining notes are on the crystal's structure and ground state.", "The gap in r²SCAN is typically 20 to 30% too narrow, by our tests."], "values": {"electron_mass_mₑ": 0.73, "electron_masses_by_direction_mₑ": {"along b": 0.51, "at 15° from the normal to the ab plane": 0.59, "at 15° from a": 2.1}, "electron_density_of_states_mass_mₑ": 1.3, "effective_density_of_conduction_states_at_300_K_per_cm3": 3.6e+19, "conduction_bottom_at": "near k = (0.33, 1, −0.24)", "distance_to_the_next_conduction_band_eV": 0.55, "hole_mass_mₑ": 2.8, "hole_masses_by_direction_mₑ": {"along [101]": 1.4, "at 8° from [10−1]": 5.7, "along b": 5.9}, "hole_density_of_states_mass_mₑ": 6.7, "effective_density_of_valence_states_at_300_K_per_cm3": 4.3e+20, "valence_top_at": "near k = (0.33, 0, −0.2)", "distance_to_the_next_valence_band_eV": 0.68}, "structure": {"cell": {"a": 6.89, "b": 11.91, "c": 7.661, "beta": 106.12}, "sites": [["Na", "2a", 0, 0, 0], ["Na", "2a", 0, 0.3314, 0], ["Na", "2b", 0, 0.1515, 0.5], ["Na", "2b", 0, 0.494, 0.5], ["Sn", "2a", 0, 0.6525, 0], ["Ge", "4c", 0.0619, 0.822, 0.6624], ["S", "4c", 0.2102, 0.8136, 0.2305], ["S", "4c", 0.2373, 0.9775, 0.7451], ["S", "4c", 0.2499, 0.6696, 0.755]], "relaxed_in": "r²SCAN", "starting_structure": "a calculated one from the Materials Project"}, "ground_state": {"method": "r²SCAN", "program": "dft", "energy_above_hull_meV_per_atom": 8, "magnetic_order": "none"}, "run_times": {"this_property": ["r²SCAN single point with band energies, 5 runs (13 atoms, 30 k-points): from 14 s (bands at 55 k-points) to 49 s (bands at 320 k-points) on 16 vCPUs (Intel Xeon), summing to 2.9 min.", "r²SCAN single point with band energies (13 atoms, 30 k-points, bands at 2 k-points): 15 s on 4 vCPUs (Intel Xeon).", "BoltzTraP2, band interpolation and Boltzmann transport (13 atoms, 2 bands, 556 irreducible k-points): 5 s on 4 vCPUs (AMD EPYC).", "Together these used 47 vCPU-minutes."]}}